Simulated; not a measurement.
{"material": "I4/mcm CuAl₂(101) on P-6m2 WC(10-11)", "family": "joints between two conductors", "design": {"substrate": "WC", "film": "CuAl2", "fit": 1}, "method": "One abrupt interface between two stoichiometric slabs in vacuum, at 0 K, with the film strained to the substrate. Indices are on the axes of each space group's standard setting. Each crystal was relaxed beforehand in r²SCAN+rVV10 in VASP. The learned potential PET-MAD ranked its faces and endings, and with D3 chose the arrangement, and but for magnetic metals and some other magnets set the film's thinning and inner displacements and each slab's far face, which DFT holds as they are. r²SCAN+rVV10 in our DFT code (PAW, 480 eV, dipole correction) relaxed up to 6 Å on each side of the interface, and the same atoms of each slab alone, for up to three pairs of endings. The values are those of the pair with the highest work of separation less the cost of its two cuts, which is the potential's less what the bare slabs gain in DFT.", "check_against_measurements": {"summary": "The works were compared with published values for 30 pairs. The 6 pairs of solid elements, whose values rest on estimated surface energies, were 0.27 J/m² off (root mean square), but the 24 of a metal on a carbide, nitride or boride, mostly measured as liquid drops and then raised by 28% (the median by which the solid metals' calculated surface energies exceed their liquids' measured surface tensions), were 1.3 J/m² too high on average, and their differences hardly beat predicting none (1.15 against 1.26 J/m²). The work functions of 41 faces, nearly all of elements, were 0.31 eV off, and 0.11 eV too low on average. Works between other compounds, and the distance, are unchecked. About a fifth of the library was added after this comparison: most of its magnets, ordered alloys and semimetals, every crystal of over 24 atoms, and those with Pr, Nd or a noble gas.", "properties": {"work of separation": {"bar": "missed, with an error in a change of 1.18 J/m², against a bar of 0.45 and 1.44 for predicting no change", "least_change_taken_as_resolved": "1.45 J/m²"}, "contact potential": {"bar": "missed, with an error in a change of 0.41 eV, against a bar of 0.30 and 0.82 for predicting no change", "least_change_taken_as_resolved": "0.45 eV"}}}, "warnings": ["Nothing tests how far the two crystals would react in time, or whether this interface could be grown. Other faces, endings or oxygen contents can give very different values."], "substrate": {"formula": "WC", "space_group": "P-6m2", "lattice_lengths_A": [2.905, 2.905, 2.833], "face": "(10-11)", "cells_in_the_ending": 1, "outer_planes_before_relaxing": "W, C at 0.3 Å, W at 1.9 Å, C at 2.2 Å", "on_the_relaxed_bare_face": "each element's outermost atom lies at a depth of 0.0 Å for W and 0.2 Å for C", "bare_work_function_eV": 4.25}, "film": {"formula": "CuAl2", "space_group": "I4/mcm", "lattice_lengths_A": [5.99, 5.99, 4.791], "face": "(101)", "cells_in_the_ending": 1, "outer_planes_before_relaxing": "Al, Cu at 0.3 Å, Al at 0.7 Å, Al at 1.9 Å", "on_the_relaxed_bare_face": "each element's outermost atom lies at a depth of 0.0 Å for Al and 0.2 Å for Cu", "note": "The lattice lengths are the unstrained crystal's, and the bare levels the strained film's.", "bare_work_function_eV": 4.72}, "fit": "2 cells of CuAl₂(101) on 4 of WC(10-11), with [010] along [1-210], in 44.0 Å² and 98 atoms; the film is strained by −1.2% and −3.0% in the plane and +2.6% along its normal", "values": {"work_of_separation_J_per_m2": 3.47, "shortest_distance_across_A": 2.06, "contact_potential_eV": 0.46}, "standard_errors": {}, "definitions": {"work_of_separation_J_per_m2": "The energy to part the interface into two relaxed slabs, with the film still strained.", "shortest_distance_across_A": "The shortest distance between an atom of the substrate and one of the film.", "contact_potential_eV": "The film's work function less the substrate's, on the bare faces that join."}, "search": ["the learned potential PET-MAD, with D3's dispersion, relaxed 32 placings, and has a work of separation of 3.83 J/m² for this one", "WC ends, before relaxing and in one cell of its face, in W, C at 0.3 Å, W at 1.9 Å, C at 2.2 Å", "CuAl₂ ends, before relaxing and in one cell of its face, in Al, Cu at 0.3 Å, Al at 0.7 Å, Al at 1.9 Å"], "other_endings": [], "bonding": "shortest distance across 2.06 Å (Al–C, the film's atom first); contacts within 1.17 times their covalent radii and 0.7 Å of both atoms' shortest: Al–C 6.8 per nm² at 2.06–2.29 Å, Cu–W 6.8 per nm² at 2.56–2.64 Å, Al–W 15.9 per nm² at 2.61–2.90 Å", "structure": {"cell_A": [[-5.81, 0.0, 0.0], [0.0, -7.577, 0.0], [0.0, 0.0, 38.4]], "symbols": "C W C W C W C W C W C W C W C W C W C W C W C W C W C W C W C W C W C W C W C W C W C W C W C W C W C W C W C W Al Cu Al Al Cu Al Al Cu Al Al Cu Al Al Cu Al Al Cu Al Al Cu Al Al Cu Al Al Cu Al Al Cu Al Al Cu Al Al Cu Al Al Cu Al Al Cu Al", "substrate_atoms": 56, "positions_from_the_learned_potential_A": [[-1.46, -0.84, 6.5], [-2.9, -2.39, 6.79], [-1.45, -2.93, 8.34], [-1.45, -0.77, 8.64], [-2.91, -1.28, 10.24], [-1.45, -2.89, 10.54], [-2.9, -3.4, 12.12], [-2.9, -1.22, 12.44], [-1.45, -1.73, 14.02], [-2.91, -3.35, 14.32], [-2.91, -0.08, 15.89], [-1.45, -1.69, 16.22], [-2.89, -2.22, 17.87], [-4.33, -3.84, 18.1], [-0.0, -4.63, 6.5], [-1.45, -6.18, 6.79], [-0.0, -6.72, 8.34], [-0.0, -4.55, 8.64], [-1.45, -5.06, 10.24], [-5.81, -6.68, 10.54], [-1.45, -7.18, 12.12], [-1.45, -5.01, 12.44], [-0.0, -5.52, 14.02], [-1.45, -7.14, 14.32], [-1.45, -3.86, 15.87], [-5.81, -5.48, 16.22], [-1.45, -5.99, 17.76], [-2.92, -0.06, 18.09], [-4.36, -0.84, 6.5], [-5.81, -2.39, 6.79], [-4.36, -2.93, 8.34], [-4.36, -0.77, 8.64], [-0.0, -1.28, 10.24], [-4.36, -2.89, 10.54], [-0.0, -3.4, 12.12], [-0.0, -1.22, 12.44], [-4.36, -1.73, 14.02], [-5.81, -3.35, 14.32], [-5.81, -0.08, 15.9], [-4.36, -1.69, 16.23], [-0.0, -2.2, 17.78], [-1.45, -3.85, 18.02], [-2.91, -4.63, 6.5], [-4.36, -6.18, 6.79], [-2.91, -6.72, 8.34], [-2.91, -4.55, 8.64], [-4.36, -5.06, 10.24], [-2.9, -6.68, 10.54], [-4.36, -7.18, 12.12], [-4.36, -5.01, 12.44], [-2.91, -5.52, 14.01], [-4.36, -7.14, 14.32], [-4.36, -3.86, 15.9], [-2.91, -5.49, 16.22], [-4.36, -5.98, 17.77], [-0.02, -0.06, 18.08], [-4.67, -3.35, 31.9], [-2.95, -1.69, 31.72], [-1.94, -3.94, 31.42], [-3.89, -5.39, 30.09], [-2.97, -0.1, 29.73], [-3.92, -2.36, 29.42], [-2.06, -3.85, 28.16], [-2.97, -6.17, 27.82], [-2.05, -0.9, 27.53], [-3.9, -2.37, 26.24], [-2.99, -4.69, 25.92], [-0.99, -3.21, 25.61], [-2.05, -0.91, 24.32], [-2.96, -3.21, 23.97], [-1.99, -5.47, 23.74], [-0.98, -3.21, 22.43], [-2.97, -1.74, 22.07], [-3.86, -3.99, 21.71], [-1.45, -5.78, 19.83], [-2.76, -7.52, 20.67], [-1.52, -1.83, 19.67], [-1.77, -7.14, 31.9], [-0.05, -5.47, 31.72], [-4.85, -0.16, 31.42], [-0.98, -1.6, 30.09], [-0.07, -3.89, 29.73], [-1.02, -6.15, 29.42], [-4.97, -0.06, 28.16], [-0.06, -2.38, 27.82], [-4.96, -4.69, 27.53], [-0.99, -6.16, 26.24], [-0.09, -0.9, 25.92], [-3.89, -7.0, 25.61], [-4.95, -4.7, 24.3], [-0.09, -6.99, 24.02], [-4.96, -1.76, 23.76], [-3.89, -6.96, 22.68], [-0.08, -5.53, 22.02], [-0.61, -0.43, 21.8], [-4.48, -1.64, 19.88], [-0.02, -3.84, 20.27], [-4.49, -6.02, 19.86]], "relaxed_positions_A": [[-1.46, -0.84, 6.5], [-2.9, -2.39, 6.79], [-1.45, -2.93, 8.34], [-1.45, -0.77, 8.64], [-2.91, -1.28, 10.24], [-1.45, -2.89, 10.54], [-2.9, -3.4, 12.12], [-2.9, -1.22, 12.44], [-1.45, -1.73, 14.01], [-2.91, -3.34, 14.31], [-2.91, -0.06, 15.88], [-1.46, -1.68, 16.2], [-2.9, -2.2, 17.88], [-4.34, -3.79, 18.04], [-0.0, -4.63, 6.5], [-1.45, -6.18, 6.79], [-0.0, -6.72, 8.34], [-0.0, -4.55, 8.64], [-1.45, -5.06, 10.24], [-5.81, -6.68, 10.54], [-1.45, -7.18, 12.12], [-1.45, -5.01, 12.44], [-0.0, -5.52, 14.01], [-1.45, -7.13, 14.31], [-1.45, -3.85, 15.87], [-5.81, -5.47, 16.21], [-1.45, -5.98, 17.76], [-2.93, -0.01, 18.04], [-4.36, -0.84, 6.5], [-5.81, -2.39, 6.79], [-4.36, -2.93, 8.34], [-4.36, -0.77, 8.64], [-0.0, -1.28, 10.24], [-4.36, -2.89, 10.54], [0.0, -3.4, 12.12], [0.0, -1.22, 12.44], [-4.36, -1.73, 14.02], [-5.81, -3.34, 14.31], [-5.81, -0.07, 15.89], [-4.36, -1.68, 16.21], [-0.02, -2.17, 17.77], [-1.47, -3.81, 17.99], [-2.91, -4.63, 6.5], [-4.36, -6.18, 6.79], [-2.91, -6.72, 8.34], [-2.91, -4.55, 8.64], [-4.36, -5.06, 10.24], [-2.9, -6.68, 10.54], [-4.36, -7.18, 12.12], [-4.36, -5.01, 12.44], [-2.91, -5.52, 14.01], [-4.36, -7.13, 14.31], [-4.37, -3.85, 15.9], [-2.91, -5.48, 16.2], [-4.37, -5.95, 17.77], [-0.01, -0.02, 18.04], [-4.63, -3.25, 31.87], [-2.91, -1.58, 31.7], [-1.9, -3.84, 31.39], [-3.85, -5.29, 30.07], [-2.93, 0.01, 29.71], [-3.88, -2.25, 29.39], [-2.02, -3.74, 28.14], [-2.93, -6.06, 27.8], [-2.01, -0.8, 27.51], [-3.86, -2.27, 26.21], [-2.95, -4.58, 25.9], [-0.95, -3.1, 25.59], [-2.02, -0.82, 24.31], [-2.91, -3.13, 23.96], [-1.97, -5.41, 23.71], [-0.91, -3.14, 22.43], [-2.88, -1.66, 22.05], [-3.94, -3.84, 21.74], [-1.42, -5.76, 19.81], [-2.77, -7.5, 20.6], [-1.47, -1.78, 19.63], [-1.72, -7.03, 31.87], [-0.0, -5.37, 31.7], [-4.81, -0.05, 31.39], [-0.94, -1.5, 30.07], [-0.02, -3.78, 29.71], [-0.98, -6.04, 29.39], [-4.93, 0.04, 28.14], [-0.02, -2.28, 27.8], [-4.92, -4.59, 27.51], [-0.95, -6.06, 26.21], [-0.05, -0.79, 25.9], [-3.85, -6.89, 25.59], [-4.92, -4.61, 24.29], [-0.04, -6.9, 24.0], [-4.91, -1.69, 23.71], [-3.83, -6.88, 22.63], [-0.06, -5.47, 22.01], [-0.57, -0.36, 21.74], [-4.49, -1.61, 19.89], [-0.02, -3.81, 20.2], [-4.45, -5.93, 19.84]], "largest_force_eV_per_A": 0.032}, "run_times": ["structure search with the learned potential PET-MAD and D3 (98 atoms): 178 s on 16 vCPUs (AMD EPYC).", "r²SCAN+rVV10 relaxation of a slab in our DFT code, 3 runs (42 to 98 atoms): 51 to 185 s each on 16 vCPUs (AMD EPYC).", "r²SCAN+rVV10 single point of a slab in our DFT code, 3 runs (42 to 98 atoms): 24 to 121 s each on 16 vCPUs (AMD EPYC)."]}